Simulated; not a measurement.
{"formula": "CuAlSe2", "space_group": "I-42d", "property": "doping limits", "method": {"name": "r²SCAN supercells of the charged native defects, at one k-point, corrected for their size, and set against HSE06's band edges", "program": "VASP 6.6.1, with our DFT code for the band edges and the permittivity, and pydefect 0.10.1 for the correction", "known_error": "Where two crystals' limits differed by 0.75 eV or more, the one with the lower value had reached the higher measured carrier density in 26 of 26 p-type pairs, mostly against three oxides, and 36 of 47 n-type ones, and in wide gaps the limits can be too hopeful by 0.7 eV or more."}, "notes": ["A limit is the Fermi level at which the first of these native defects costs nothing, and says nothing of whether a dopant dissolves or is shallow.", "The remaining notes are on the crystal's structure and ground state.", "r²SCAN puts Cu's and Ag's filled d levels too high, so such a compound's gap is typically 0.6 to 1.1 eV too narrow, and can close."], "structure": {"cell": {"a": 5.595, "c": 11.046}, "sites": [["Cu", "4a", 0, 0, 0], ["Al", "4b", 0, 0, 0.5], ["Se", "8d", 0.2526, 0.25, 0.125]], "relaxed_in": "r²SCAN", "starting_structure": "a measured one from the Crystallography Open Database"}, "values": {"host_band_gap_eV": 2.28, "p_type_limit_above_valence_band_eV": -0.29, "n_type_limit_below_conduction_band_eV": 1.15, "growth_for_these_limits": "the best for each doping"}, "ground_state": {"method": "r²SCAN", "program": "our DFT code", "energy_above_hull_meV_per_atom": 0, "magnetic_order": "none"}, "notes_on_the_results": {"notes": ["The limits are from vacancies of Cu, Al and Se; interstitial Cu, Al and Se; the antisites Se on Cu, Se on Al, Cu on Se, Al on Se, Al on Cu and Cu on Al. Net charges are in brackets, with any spin. With its electrons paired, each is taken at its usual charges, or, if it has none, at growing charges of both signs, up to one that is too great for it, and beyond 4 only as far as its ions' full charges lead. Unpaired electrons are tried where one of those states has a level for them. A listed state needn't be the defect's stable one anywhere in the gap, and at a high charge may include carriers that the host traps beside it. The supercell has 48 atoms, and its images lie 10.4 Å apart. There, at one k-point, VASP relaxed 55 defect structures with PBEsol, and then, with r²SCAN, each defect's best at each charge that it held. A relaxation stops, often at its first step in the second functional, once it is predicted to gain under 4 meV more in the first or 8 meV in the second, and that gain is counted. One that runs out of steps may have up to 50 meV left. The size correction (after Kumagai and Oba) uses a static permittivity of 8.8 to 9.0 by axis.", "Aligned by the mean electrostatic potential, HSE06's valence-band top lies 0.70 eV below r²SCAN's, and its conduction-band bottom 0.07 eV above r²SCAN's, whose gap is 1.51 eV with the supercell's settings. The chemical potentials are bounded by the crystal's competing phases, calculated in our DFT code with r²SCAN at 0 K. Any lower form of its own formula is ignored.", "p-type limit: −0.29 eV, counted from the valence-band top into the gap, and so inside the band. Only with the Fermi level there would Al on Cu (2+) cost nothing. By HSE06's edges that is too near the edge to tell whether p-type doping is hindered. This is in the growth that favours p-type doping most, with chemical potentials, counted from the elements at 0 K, of −0.43 eV for Cu, −2.59 eV for Al and 0.00 eV for Se, in equilibrium with elemental Se and solid Cu₂AlSe₃ from OQMD.", "In that growth, with the Fermi level at the valence-band top, the formation energies, in the order in which the donors would pin it, are 0.58 eV for Al on Cu (2+), 0.93 eV for interstitial Cu (+), 0.98 eV for Se on Al (+), 3.25 eV for interstitial Al (3+), 2.49 eV for the Se vacancy (2+), 1.55 eV for Se on Cu (+), 4.06 eV for interstitial Al (2+, spin 1/2), 7.04 eV for Al on Se (3+), 2.40 eV for Al on Cu (+, spin 1/2), 6.16 eV for Al on Se (2+, spin 1/2), 3.30 eV for Cu on Se (+), 3.81 eV for the Se vacancy (+, spin 1/2) and 5.77 eV for Al on Se (+). Al on Cu (2+) has 4 Se at 2.41 Å, where Cu had 4 Se at 2.42 Å.", "n-type limit: 1.15 eV, counted from the conduction-band bottom into the gap. With the Fermi level there, the Cu vacancy (−) and Cu on Al (−, spin 1/2) cost nothing. This is in the growth that favours n-type doping most, with chemical potentials, counted from the elements at 0 K, of 0.00 eV for Cu, −2.10 eV for Al and −0.46 eV for Se, in equilibrium with elemental Cu.", "In that growth, with the Fermi level at the conduction-band bottom, the formation energies, in the order in which the acceptors would pin it, are −1.15 eV for the Cu vacancy (−), −1.15 eV for Cu on Al (−, spin 1/2), −1.90 eV for Cu on Al (2−), −1.48 eV for the Al vacancy (3−), −0.98 eV for the Al vacancy (2−, spin 1/2), 3.10 eV for the Se vacancy (3−, spin 1/2), 2.12 eV for the Se vacancy (2−), 2.33 eV for interstitial Se (2−), 3.93 eV for Cu on Se (3−), 5.34 eV for Cu on Se (4−, spin 1/2), 3.35 eV for Cu on Se (2−, spin 1/2), 6.61 eV for Al on Se (3−), 2.28 eV for the Se vacancy (−, spin 1/2), 5.43 eV for Al on Se (2−, spin 1/2), 2.72 eV for Cu on Se (−), 2.81 eV for interstitial Se (−, spin 1/2) and 5.46 eV for Al on Se (−, spin 1). Around the Cu vacancy (−), its 4 nearest Se (at first 2.42 Å away) move about 0.1 Å inwards.", "Se on Cu (3+), Se on Cu (2+), Se on Al (3+), Se on Al (2+), Cu on Se (3+), Cu on Se (2+), Al on Se (5+) and Al on Se (4+) are left out, since each doesn't hold that charge here, and takes electrons from the valence band or from distant atoms. A hole or an electron in a wide orbital that is made of a band's own states is taken to move with that band's edge from r²SCAN to HSE06. The formation energies above include that change, which is 1.40 eV for Al on Se (3+) and 0.70 eV for Al on Se (2+, spin 1/2)."]}, "run_times": {"this_property": ["Our DFT code, r²SCAN single point (8 atoms, 75 k-points): 9 s on 4 vCPUs (Intel Xeon).", "Our DFT code, HSE06 single point with band energies (8 atoms, 75 k-points, bands at 1 k-point): 74 s on 16 vCPUs (Intel Xeon).", "Our DFT code, r²SCAN single point with band energies (8 atoms, 147 k-points, bands at 4 k-points): 14 s on 4 vCPUs (Intel Xeon).", "Our DFT code, r²SCAN DFPT Γ-point phonons, permittivity and Born charges with their ground state (8 atoms, 5×5×5 k-mesh, 6×6×6 k-mesh for the field's response in a reduced basis): 4.8 min on 16 vCPUs (Intel Xeon).", "pydefect, finite-size charge corrections, 87 runs: 2 to 3 s each on 4 vCPUs, summing to 3.3 min.", "Its runs, timed or not, include those on the perfect crystal, and any on an element, but not those behind its hull of competing phases."]}}